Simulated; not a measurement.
{"guest": "B", "face": "CoAl(110)", "about": "B on the face and between the atoms under it. That bears on whether it gathers at the face of a growing film of CoAl, or is buried in it. The face was cut from the crystal with a = 2.84 Å, with Al and Co outermost. It's the face that NiAl and RhAl have lowest in rev-vdW-DF2, and its surface energy is 5% above that of CoAl's own lowest, (210), at the middle of the film's range of chemical potentials. In r²SCAN+rVV10 a thinner clean slab has a lower magnetic state, which isn't used.", "coverage": "1 B atom in the cell, or 1.5 on each nm²", "method": "Plane-wave PAW DFT in VASP 6.6.1, with its usual datasets at 450 eV. rev-vdW-DF2 made the structures, from the proposals of the learned potential PET-MAD. RPBE, BEEF-vdW and r²SCAN+rVV10 are single points on those, with all lengths scaled to each one's own lattice. The face is an ideal one, in a small cell with no other defect, and energies are electronic unless they say otherwise. The slab is Al36Co36, 10.1 Å thick with its lowest 24 atoms held, in a cell of 0.68 nm² by 23.5 Å. Its k-mesh is 3×3 for structures and 4×4 shifted for energies, which are extrapolated from a Gaussian smearing of 0.2 eV, and have a dipole correction. The slab's runs have no spin, and each state was tested for a magnet from one start in rev-vdW-DF2. Against rev-vdW-DF2's, lengths are +1.3% in RPBE, +0.7% in BEEF-vdW, -0.7% in r²SCAN+rVV10. A depth is measured from the surface that a ball of radius 4 Å traces as it rolls over the film's nuclei. An atom is on the face where that is negative, shallow down to 2.15 Å, and deep from there to 4.3 Å.", "search": "PET-MAD relaxed 117 starts of the atom, on the face and under it, and found 12 minima that leave the other atoms on their sites. DFT relaxed the lowest few of each zone, and also started in up to three shallow holes where PET-MAD has no minimum. A zone's state is the lowest that ended there. Any structure in which whole planes of the film had slid was set aside, even if lower, since these values are for the unfaulted film. PET-MAD then tried 14 bands between near minima, and 48 pushes of the atom. A top is the highest saddle that DFT converged on the lowest route that was found between two states, and was followed down on both sides. A route may begin at any site on the face whose depth is less than −0.8 Å, since moves along the face are taken to be easier. A lower state or route may exist, and a hop this near the face needn't have the bulk's barrier. Last, as a test, each buried state with a film atom over 0.6 Å off its clean site was shaken at random, by about 0.08 Å an atom, and relaxed again. One such shake can miss an unstable state.", "known_errors": ["Our check against measurements, mostly quoted ones, had only lone atoms in pure metals, with no halogen and only two on a lattice site. It added the interstitials' zero-point energies. For the deepest H's energy against the enthalpy of solution in the bulk, in 14 cases (H), rev-vdW-DF2 was off by a mean 0.11 eV (24% of their mean size), and by 21% in the changes between them, which met our mark. The first figure is 42% in RPBE, 52% in BEEF-vdW and 23% in r²SCAN+rVV10. For the face's state against the deepest, beside the enthalpy of segregation, in 15 cases (C, S, Si and H), rev-vdW-DF2 was off by a mean 0.29 eV (23% of their mean size), and by 56% in the changes between them, which missed our mark. The first figure is 25% in RPBE, 25% in BEEF-vdW and 30% in r²SCAN+rVV10. Those on a lattice site were off by 0.70 eV (50%) and 0.75 eV (79%), against measurements that we had marked beforehand as weak.", "For the barriers against measured ones, most of which are of diffusion in the bulk and were set beside the inner hop's, in 15 cases (C, H, N and O), rev-vdW-DF2 was off by a mean 0.24 eV (18% of their mean size), and by 34% in the changes between them, which missed our mark. The first figure is 17% in RPBE, 19% in BEEF-vdW and 19% in r²SCAN+rVV10.", "In random samples, the differences between a case's states and tops moved by a mean 0.01 eV (1% of their mean size) and at most 0.10 eV, in 174 cases, with two more k-points each way in rev-vdW-DF2. Lone atoms' formation energies then moved by a mean 0.01 eV (1% of their mean size) and at most 0.14 eV, in 171 cases. The Bader charges' grid wasn't tested.", "Our DFT code, a second code with its own datasets, differed on the energies between states and tops by a mean 0.02 eV (1% of their mean size) and at most 0.14 eV, in 122 cases, and in r²SCAN+rVV10 by a mean 0.02 eV (1% of their mean size) and at most 0.15 eV, in 122 cases. It didn't repeat the formation energies.", "On lattice sites, a larger slab moved those differences in rev-vdW-DF2 by a mean 0.11 eV (13% of their mean size) and at most 0.53 eV, in 18 cases, and the formation energies by a mean 0.09 eV (5% of their mean size) and at most 0.59 eV, in 20 cases.", "Between the atoms, a larger slab moved those differences in rev-vdW-DF2 by a mean 0.08 eV (4% of their mean size) and at most 0.37 eV, in 9 cases, and the formation energies by a mean 0.05 eV (4% of their mean size) and at most 0.20 eV, in 9 cases.", "With three times the starts, on the same potential, 1 of 119 states and 1 of 15 tops were new or over 0.05 eV lower."], "states": {"on the face": {"formation_energy_eV": {"from": "BH3 less 3/2 H2, in the gas", "rev-vdW-DF2": -0.97, "RPBE": -0.68, "BEEF-vdW": -0.68, "r²SCAN+rVV10": -1.01, "range": "0.33 eV, 40% of their mean size", "signs": "agree"}, "in_rev-vdW-DF2": {"depth_Å": -1.43, "height_over_the_clean_face's_outermost_atoms_Å": 1.01, "nearest_neighbours_Å": {"Co": [1.83, 1.83]}, "bader_charge_e": -0.51, "largest_move_of_a_film_atom_Å": 0.08, "strain_energy_of_the_film_without_its_guests_on_the_structures_mesh_eV": 0.1, "wavenumbers_cm-1": "377 561 604", "it_and_its_neighbours_Å": "B 0.00 0.00 1.01; Co -0.47 1.32 -0.16; Co 0.47 -1.32 -0.16"}}, "shallow": {"formation_energy_eV": {"from": "BH3 less 3/2 H2, in the gas", "rev-vdW-DF2": -0.51, "RPBE": -0.12, "BEEF-vdW": -0.16, "r²SCAN+rVV10": -0.31, "range": "0.39 eV, 142% of their mean size", "signs": "agree"}, "energy_over_that_on_the_face_eV": {"rev-vdW-DF2": 0.46, "RPBE": 0.57, "BEEF-vdW": 0.52, "r²SCAN+rVV10": 0.7, "range": "0.24 eV, 43% of their mean size", "signs": "agree"}, "in_rev-vdW-DF2": {"depth_Å": 1.15, "height_over_the_clean_face's_outermost_atoms_Å": -0.79, "nearest_neighbours_Å": {"Co": [1.94, 2.04, 2.1, 2.18, 2.25], "Al": [2.11, 2.31]}, "bader_charge_e": -0.79, "largest_move_of_a_film_atom_Å": 1.29, "strain_energy_of_the_film_without_its_guests_on_the_structures_mesh_eV": 1.99, "wavenumbers_cm-1": "295 412 657", "it_and_its_neighbours_Å": "B 0.00 0.00 -0.79; Co -0.26 1.31 -2.20; Co 0.70 -1.37 -2.14; Co -1.93 0.57 -0.20; Al 0.55 -0.34 1.21; Co -1.02 -1.82 -0.16; Co 1.43 1.62 -0.15; Al -1.69 -0.73 -2.18"}}, "deep": {"formation_energy_eV": {"from": "BH3 less 3/2 H2, in the gas", "rev-vdW-DF2": 1.43, "RPBE": 1.59, "BEEF-vdW": 1.71, "r²SCAN+rVV10": 2.01, "range": "0.58 eV, 34% of their mean size", "signs": "agree"}, "energy_over_that_on_the_face_eV": {"rev-vdW-DF2": 2.39, "RPBE": 2.28, "BEEF-vdW": 2.39, "r²SCAN+rVV10": 3.01, "range": "0.73 eV, 29% of their mean size", "signs": "agree"}, "in_rev-vdW-DF2": {"depth_Å": 2.89, "height_over_the_clean_face's_outermost_atoms_Å": -3.04, "nearest_neighbours_Å": {"Co": [1.92, 1.92, 1.92, 1.92], "Al": [1.97, 1.98]}, "bader_charge_e": -1.08, "largest_move_of_a_film_atom_Å": 0.79, "strain_energy_of_the_film_without_its_guests_on_the_structures_mesh_eV": 2.21, "wavenumbers_cm-1": "592 614 857", "it_and_its_neighbours_Å": "B 0.00 0.00 -3.04; Co 1.22 -1.04 -4.09; Co 0.28 1.58 -4.09; Co -0.51 -1.61 -2.13; Co -1.42 0.93 -2.13; Al -1.38 -0.48 -4.37; Al 1.16 0.42 -1.49"}}}, "barriers": {"rates": "By transition-state theory for one atom, at kT/h over the highest in free energy of the top and the two states, with no tunnelling or count of equivalent paths. Only that atom vibrates, harmonically and as in rev-vdW-DF2, with modes under 50 cm⁻¹ raised to that. At a top it has the two modes across its own motion.", "°C": [200, 300, 400], "from the face to the shallow state": {"route": "PET-MAD's route has 1 saddle. DFT tried the tops of 2 routes.", "inward": {"barrier_eV": {"rev-vdW-DF2": 1.52, "RPBE": 1.49, "BEEF-vdW": 1.55, "r²SCAN+rVV10": 1.91, "range": "0.42 eV, 26% of their mean size"}, "rev-vdW-DF2_zero_point_change_to_the_top_eV": -0.01, "rev-vdW-DF2_prefactor_at_300_°C_per_s": "6.3e+12", "log10_rate_constant_per_s": {"rev-vdW-DF2": [-3.3, -0.5, 1.5], "RPBE": [-3.0, -0.2, 1.7], "BEEF-vdW": [-3.7, -0.8, 1.2], "r²SCAN+rVV10": [-7.4, -3.9, -1.4], "range": [4.4, 3.7, 3.1]}}, "outward": {"barrier_eV": {"rev-vdW-DF2": 1.06, "RPBE": 0.92, "BEEF-vdW": 1.03, "r²SCAN+rVV10": 1.21, "range": "0.29 eV, 27% of their mean size"}, "rev-vdW-DF2_zero_point_change_to_the_top_eV": 0.0, "rev-vdW-DF2_prefactor_at_300_°C_per_s": "4.8e+12", "log10_rate_constant_per_s": {"rev-vdW-DF2": [1.4, 3.3, 4.7], "RPBE": [2.8, 4.5, 5.7], "BEEF-vdW": [1.6, 3.6, 4.9], "r²SCAN+rVV10": [-0.3, 2.0, 3.6], "range": [3.1, 2.5, 2.1]}}, "top_in_rev-vdW-DF2": {"depth_Å": -0.06, "height_over_the_clean_face's_outermost_atoms_Å": -0.32, "nearest_neighbours_Å": {"Co": [1.81, 1.83], "Al": [2.08, 2.09]}, "bader_charge_e": -1.06, "largest_move_of_a_film_atom_Å": 0.78, "strain_energy_of_the_film_without_its_guests_on_the_structures_mesh_eV": 1.7, "wavenumbers_cm-1": "636 776", "it_and_its_neighbours_Å": "B 0.00 0.00 -0.32; Co -1.19 1.36 -0.18; Co 0.08 -1.82 -0.18; Al -0.67 -0.36 -2.26; Al 1.86 0.44 0.52"}, "minima_on_its_two_sides_in_rev-vdW-DF2": {"outer": {"is": "on the face", "depth_Å": -1.43, "eV_against_the_top_on_the_structures_mesh": -1.5}, "inner": {"is": "shallow", "depth_Å": 1.03, "eV_against_the_top_on_the_structures_mesh": -1.04}}}, "from the shallow state to the deep state": {"route": "PET-MAD's route has 4 saddles, of which DFT tried the highest 3. DFT tried the tops of 3 routes.", "inward": {"no_single_barrier_or_rate": "In rev-vdW-DF2 on the structures' mesh, the route passes a minimum 0.45 eV under this state, at a depth of -1.4 Å, from which it has to climb 2.96 eV. That minimum would hold the atom, and the top's height wouldn't give the time that this way takes.", "top_over_this_state_eV": {"rev-vdW-DF2": 2.53, "RPBE": 2.31, "BEEF-vdW": 2.45, "r²SCAN+rVV10": 2.95, "range": "0.64 eV, 25% of their mean size"}}, "outward": {"no_single_barrier_or_rate": "In rev-vdW-DF2 on the structures' mesh, the route passes a minimum 2.36 eV under this state, at a depth of -1.4 Å, from which it has to climb 1.50 eV. That minimum would hold the atom, and the top's height wouldn't give the time that this way takes.", "top_over_this_state_eV": {"rev-vdW-DF2": 0.59, "RPBE": 0.6, "BEEF-vdW": 0.58, "r²SCAN+rVV10": 0.63, "range": "0.05 eV, 8% of their mean size"}}, "top_in_rev-vdW-DF2": {"depth_Å": 2.82, "height_over_the_clean_face's_outermost_atoms_Å": -2.92, "nearest_neighbours_Å": {"Co": [1.81, 1.86, 2.08], "Al": [2.0, 2.01]}, "bader_charge_e": -1.01, "largest_move_of_a_film_atom_Å": 0.57, "strain_energy_of_the_film_without_its_guests_on_the_structures_mesh_eV": 2.4, "wavenumbers_cm-1": "658 771", "it_and_its_neighbours_Å": "B 0.00 0.00 -2.92; Co -0.65 -1.18 -1.72; Co 1.31 -0.31 -4.20; Al -1.30 0.33 -4.40; Al 1.09 1.15 -1.68; Co -1.34 1.41 -2.17"}, "minima_on_its_two_sides_in_rev-vdW-DF2": {"outer": {"is": "deep", "depth_Å": 2.8, "eV_against_the_top_on_the_structures_mesh": -0.37}, "inner": {"is": "deep", "depth_Å": 2.89, "eV_against_the_top_on_the_structures_mesh": -0.6}}}}, "doubts": ["Some of these results are doubtful; see the notes after them."], "notes_on_the_results": {"doubts": ["The shallow state may be a magnet, as its test with spin gave no usable energy.", "The shallow state has one of the film's atoms 1.3 Å off its site, so its energy includes that rearrangement.", "The deep state has a whole plane of the film shifted sideways by 0.3 Å, so its energy may depend on the slab's size."]}, "run_times": ["rev-vdW-DF2 single points on a crystal at several volumes in VASP (2 atoms): 338 s on 16 vCPUs (AMD EPYC).", "RPBE single points on a crystal at several volumes in VASP (2 atoms): 24 s on 16 vCPUs (AMD EPYC).", "BEEF-vdW single points on a crystal at several volumes in VASP (2 atoms): 388 s on 16 vCPUs (AMD EPYC).", "r²SCAN+rVV10 single points on a crystal at several volumes in VASP (2 atoms): 83 s on 16 vCPUs (AMD EPYC).", "a search with the learned potential PET-MAD, 6 runs (72 to 73 atoms): 19 to 854 s each on 16 vCPUs (AMD EPYC, Intel Xeon).", "rev-vdW-DF2 relaxation of a slab in VASP, with the learned potential PET-MAD choosing the steps, 12 runs (72 to 73 atoms): 354 to 2,810 s each on 16 vCPUs (AMD EPYC, Intel Xeon).", "rev-vdW-DF2 single point on a slab in VASP, with Bader's charges by critic2, 6 runs (72 to 73 atoms): 534 to 868 s each on 16 vCPUs (AMD EPYC).", "RPBE, BEEF-vdW and r²SCAN+rVV10 single points on a slab in VASP, 6 runs (72 to 73 atoms): 2,636 to 4,202 s each on 16 vCPUs (AMD EPYC).", "rev-vdW-DF2 test for spin in VASP (72 atoms): 4,205 s on 16 vCPUs (Intel Xeon).", "rev-vdW-DF2 test for spin, force constants of a guest, and single point without it in VASP, 5 runs (73 atoms): 2,845 to 10,432 s each on 16 vCPUs (AMD EPYC, Intel Xeon).", "rev-vdW-DF2 search for a saddle in VASP, with the learned potential PET-MAD choosing the steps, 7 runs (73 atoms): 1,202 to 2,364 s each on 16 vCPUs (AMD EPYC, Intel Xeon).", "rev-vdW-DF2 relaxations from a saddle's two sides in VASP, with the learned potential PET-MAD choosing the steps, 3 runs (73 atoms): 1,799 to 2,898 s each on 16 vCPUs (AMD EPYC, Intel Xeon).", "rev-vdW-DF2 relaxation of a molecule, and its single points in four functionals, in VASP, 2 runs (2 to 4 atoms): 132 to 462 s each on 16 vCPUs (AMD EPYC)."]}